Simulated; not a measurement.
{"formula": "PbCO3", "space_group": "Pnma", "property": "band gap under pressure", "method": {"name": "r²SCAN, from cells of slightly less and more volume with the shape and atoms relaxed, at 0 K", "program": "dft", "known_error": "In our tests of r²SCAN on nine mostly stiff crystals without moments, the gap's dE/d ln V was on average 1.0 eV from the measured one and its dE/dP 7 meV per GPa, though a soft crystal's error per GPa can be many times that."}, "notes": ["The slopes leave out spin–orbit coupling, which can change them.", "The remaining notes are on the crystal's structure and ground state.", "The gap in r²SCAN is typically 20 to 30% too narrow, by our tests.", "With spin–orbit coupling a gap in r²SCAN is usually too narrow, so it needn't be nearer the real one than the gap without."], "caution": "Some of these results are doubtful; see the notes after them.", "values": {"gap_slope_with_pressure_meV_per_GPa": null, "gap_slope_with_log_volume_eV": null, "least_direct_gap_slope_with_log_volume_eV": null, "hydrostatic_bulk_modulus_GPa": 61.2}, "structure": {"cell": {"a": 6.094, "b": 5.189, "c": 8.529}, "sites": [["Pb", "4c", 0.2459, 0.25, 0.0831], ["C", "4c", 0.0886, 0.25, 0.7397], ["O", "4c", 0.097, 0.25, 0.5888], ["O", "8d", 0.0906, 0.0351, 0.8155]], "relaxed_in": "r²SCAN", "starting_structure": "a calculated one from the Materials Project"}, "measured": ["The measured bulk modulus is 63 ± 3 GPa (quoted by Biedermann et al., High Pressure Research, 2017).", "Crystals usually soften as they warm, so a modulus that is measured at room temperature tends to lie below the true one at 0 K."], "ground_state": {"method": "r²SCAN", "program": "dft", "energy_above_hull_meV_per_atom": 0, "band_gap_eV": 3.82, "band_gap_with_spin_orbit_eV": 3.55, "magnetic_order": "none"}, "notes_on_the_results": {"notes": ["With 2% less and more volume (steps of 0.02 in ln V), and the shape and atoms relaxed, the pressure changes by +1.28 and −1.17 GPa, which is a bulk modulus of 61.2 GPa. Each 1% of volume changes a by 0.71%, b by 0.18% and c by 0.12%.", "The r²SCAN gap changes by −100 meV when squeezed and by +82 meV when stretched. Those make no single slope. The squeezed side alone gives a dE/d ln V of 4.99 eV and the stretched side 4.12, and neither counts as a result.", "The least direct gap changes by −106 meV when squeezed and by +19 meV when stretched. Those make no single slope. The squeezed side alone gives a dE/d ln V of 5.28 eV and the stretched side 0.95, and neither counts as a result.", "The remaining notes are on the crystal's structure and ground state.", "The crystal's relaxation began in space group P2_1/c with 20 atoms in the primitive cell, and ended within 0.03 Å of the higher symmetry of space group Pnma."]}, "run_times": {"this_property": ["r²SCAN relaxation in a fixed cell, 6 runs (20 atoms, 144 k-points): from 8 s (1 step) to 20 s (7 steps) on 16 vCPUs (AMD EPYC), summing to 88 s.", "r²SCAN single point with band energies, 3 runs (20 atoms, 36 k-points, bands at 46 k-points): 6 to 11 s each on 16 vCPUs (AMD EPYC), summing to 24 s.", "Together these used 30 vCPU-minutes."]}}